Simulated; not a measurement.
{"formula": "LiAgSnCl6", "space_group": "P-31c", "property": "spin–orbit splittings at the band edges", "method": {"name": "r²SCAN with spin–orbit coupling", "program": "dft", "known_error": "In our tests on 11 semiconductors with no atom heavier than tellurium, r²SCAN's split-off energies were typically 5% under the measured ones (in Carrier and Wei, arXiv:cond-mat/0403409), while its gaps are usually too narrow, and its spin splittings have had only one test against measurement (Sakano et al., arXiv:1205.3005)."}, "notes": ["The bands, and so the gap, were made self-consistent with spin–orbit coupling, with no atom moved.", "The crystal has an inversion, which with time reversal keeps every level twofold, so no band's spins are split.", "Coordinates of k are in the reciprocal axes of the conventional cell.", "The remaining notes are on the crystal's structure and ground state.", "r²SCAN puts Cu's and Ag's filled d levels too high, so such a compound's gap is typically 1 to 2 eV too narrow, and can close."], "structure": {"cell": {"a": 6.399, "c": 11.936}, "sites": [["Li", "2c", "1/3", "2/3", 0.25], ["Ag", "2b", 0, 0, 0], ["Sn", "2d", "2/3", "1/3", 0.25], ["Cl", "12i", 0.0112, 0.359, 0.6321]], "relaxed_in": "r²SCAN", "starting_structure": "a calculated one from the Alexandria database"}, "values": {"r²SCAN_gap_without_the_coupling_eV": 2.01, "r²SCAN_gap_with_the_coupling_eV": 1.98, "valence_top_at": "near k = (0.33, 0.33, 0.29)", "conduction_bottom_at": "Γ", "valence_spin_splitting_meV": 0, "valence_spin_splitting_coefficient_α_eV_Å": 0, "conduction_spin_splitting_meV": 0, "conduction_spin_splitting_coefficient_α_eV_Å": 0}, "ground_state": {"method": "r²SCAN", "program": "dft", "energy_above_hull_meV_per_atom": 8, "magnetic_order": "none"}, "notes_on_the_results": {"notes": ["Without the coupling, neither edge is a threefold level that lies clear of the other bands, so no split-off energy is given."]}, "run_times": {"this_property": ["r²SCAN+SOC single point with band energies (18 atoms, 32 k-points, with a search for the band edges over many further k-points): 12 s on 16 vCPUs (AMD EPYC)."]}}